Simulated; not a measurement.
{"material": "amorphous La₀.₈Si₀.₂O₁.₆ on Si", "family": "amorphous insulators on silicon, germanium and other cubic channels", "design": {"channel": "Si", "host": "La", "guest": "Si", "share": 0.2, "nitrogen": 0}, "what": "one periodic stack of amorphous La₀.₈Si₀.₂O₁.₆ and Si(001), with two interfaces", "formula": "La32O80Si96", "method": "A stack is periodic, with two abrupt interfaces on Si(001), and has no native oxide, interlayer, hydrogen or fixed charge. The insulator has just enough extra anions to take the electrons of the faces' cut bonds. The insulator was melted and quenched between the faces by the learned potential PET-MAD, with every mass set to 25 u, under restraints that keep the channel whole, its back bonds free of anions, the anions apart and the film unpolarised. Then r²SCAN relaxed it for up to about eight steps at one k-point, with the channel's inner planes held, and lined up the two sides by the potentials at their atoms. The insulator's edges are medians over 6 cells of the glass alone, which PET-MAD quenched and r²SCAN relaxed. They are from PBE0 with 1/ε∞ of exact exchange, in one snapshot of PET-MAD's zero-point and 300 K vibrations. The channel's edges are HSE06's at r²SCAN's lattice, with the valence edge raised as spin–orbit coupling raises r²SCAN's. The code is our DFT code, but for the channel's lattice and spin–orbit shift and the glass's ε∞, which are VASP's.", "check_against_measurements": {"summary": "This method failed its check, against internal photoemission from one group on 12 channels and photoemission from seven groups on silicon. Between channels, a change in the insulator's conduction edge over the channel's valence edge was 0.68 eV off (root mean square), where 0.5 was allowed and predicting no change gives 0.70. A change of insulator was 0.69 eV off for electrons, against 0.64, and 0.87 for holes, against 0.92. Without silica, both were about twice as far off as predicting no change. Against internal photoemission, the conduction edges of insulators other than silica lay 0.5 eV too low on silicon, on average, and 0.5 eV too high on germanium. Barriers for holes were 0.7 eV too high on average, and Al₂O₃'s and HfO₂'s on silicon 0.9 to 2.3 eV too high. Nine of the alloy channels weren't compared, SiGe among them. The channel's gap, which the barrier for electrons subtracts, is unchecked, as are the density, the permittivity and the bonds.", "properties": {}}, "caveats": ["The potential feels no long-range field, and it sets where the ions near the interface end up, and so the interface's dipole. Melting eight pairs again in r²SCAN moved their mean barriers by up to 0.7 eV, and the standard errors leave that out.", "A stack has a gap if r²SCAN gives it over 0.3 eV at its one k-point. The others are averaged in, and the mean is unsound if they are the majority.", "By our own rule, a cell is partly crystallised if its cations' strongest Bragg peak is over half a perfect crystal's. Glassy ones have 0.15 to 0.4 of it, and some lie between.", "The hybrid's gaps of these glasses can miss those of real films by about 2 eV either way. Silica's is 9.9 eV against a measured 8.9 (Afanas'ev and Stesmans, 2000)."], "against_photoemission": "This very pair wasn't compared. In the check's AlLaO₃ on Si, the insulator's conduction edge over the channel's valence edge is within 0.1 eV of one group's measured value, and the barrier for holes is 0.36 eV above what follows from that group's gap of the insulator. In the check's LaLuO₃ on Si, the insulator's conduction edge over the channel's valence edge is 0.12 eV below one group's measured value, and the barrier for holes is 0.21 eV above what follows from that group's gap of the insulator. In the check's LaScO₃ on Si, the insulator's conduction edge over the channel's valence edge is 0.18 eV below one group's measured value, and the barrier for holes is within 0.1 eV of what follows from that group's gap of the insulator. This design may miss by another amount.", "this_stack": {"electron_barrier_ev": 2.078, "hole_barrier_ev": 2.642, "r2scan_gap_at_one_k_point_ev": 0.855}, "mean_of_all_stacks": {"electron_barrier_ev": 2.371, "hole_barrier_ev": 2.349, "percent_with_a_gap": 80.0}, "partly_crystallised": false, "strongest_bragg_peak_of_the_cations": 0.271, "mean_atom_of_the_channel_faces": {"bonds_to_insulator_anions": 2.125, "bonds_to_insulator_cations": 0.0, "bonds_along_the_face": 0.0, "share_with_under_four_bonds": 0.0}, "largest_force_left_ev_angstrom": 0.049, "quench_ps": 14.1, "structure_from_learned_potential": {"lattice_angstrom": [[10.88, 0.0, 0.0], [0.0, 10.88, 0.0], [0.0, 0.0, 30.926]], "sites_fractional": [["Si", 0.0108, 0.0026, 0.4387], ["Si", 0.2269, 0.2122, 0.4345], ["Si", 0.9672, 0.467, 0.4395], ["Si", 0.2446, 0.7547, 0.4458], ["Si", 0.5432, 0.0117, 0.4371], ["Si", 0.7698, 0.2416, 0.4578], ["Si", 0.5183, 0.5056, 0.435], ["Si", 0.7157, 0.7194, 0.4407], ["Si", 0.1237, 0.3709, 0.3966], ["Si", 0.3837, 0.1144, 0.3958], ["Si", 0.1212, 0.864, 0.396], ["Si", 0.37, 0.6256, 0.3989], ["Si", 0.6364, 0.3598, 0.3973], ["Si", 0.8674, 0.1241, 0.3989], ["Si", 0.6285, 0.8637, 0.3931], ["Si", 0.8661, 0.6167, 0.3976], ["Si", 0.995, 0.2449, 0.3529], ["Si", 0.249, 0.993, 0.3526], ["Si", 0.9936, 0.7434, 0.3527], ["Si", 0.2491, 0.4996, 0.3531], ["Si", 0.501, 0.2509, 0.3523], ["Si", 0.7523, 0.9989, 0.352], ["Si", 0.4927, 0.7464, 0.3518], ["Si", 0.7442, 0.4938, 0.3517], ["Si", 0.125, 0.125, 0.3078], ["Si", 0.375, 0.375, 0.3078], ["Si", 0.125, 0.625, 0.3078], ["Si", 0.375, 0.875, 0.3078], ["Si", 0.625, 0.125, 0.3078], ["Si", 0.875, 0.375, 0.3078], ["Si", 0.625, 0.625, 0.3078], ["Si", 0.875, 0.875, 0.3078], ["Si", 0.0, 0.0, 0.2638], ["Si", 0.25, 0.25, 0.2638], ["Si", 0.0, 0.5, 0.2638], ["Si", 0.25, 0.75, 0.2638], ["Si", 0.5, 0.0, 0.2638], ["Si", 0.75, 0.25, 0.2638], ["Si", 0.5, 0.5, 0.2638], ["Si", 0.75, 0.75, 0.2638], ["Si", 0.125, 0.375, 0.2199], ["Si", 0.375, 0.125, 0.2199], ["Si", 0.125, 0.875, 0.2199], ["Si", 0.375, 0.625, 0.2199], ["Si", 0.625, 0.375, 0.2199], ["Si", 0.875, 0.125, 0.2199], ["Si", 0.625, 0.875, 0.2199], ["Si", 0.875, 0.625, 0.2199], ["Si", 0.0, 0.25, 0.1759], ["Si", 0.25, 0.0, 0.1759], ["Si", 0.0, 0.75, 0.1759], ["Si", 0.25, 0.5, 0.1759], ["Si", 0.5, 0.25, 0.1759], ["Si", 0.75, 0.0, 0.1759], ["Si", 0.5, 0.75, 0.1759], ["Si", 0.75, 0.5, 0.1759], ["Si", 0.125, 0.125, 0.1319], ["Si", 0.375, 0.375, 0.1319], ["Si", 0.125, 0.625, 0.1319], ["Si", 0.375, 0.875, 0.1319], ["Si", 0.625, 0.125, 0.1319], ["Si", 0.875, 0.375, 0.1319], ["Si", 0.625, 0.625, 0.1319], ["Si", 0.875, 0.875, 0.1319], ["Si", 0.0026, 0.9988, 0.0872], ["Si", 0.2514, 0.25, 0.0867], ["Si", 0.0005, 0.5003, 0.0888], ["Si", 0.2556, 0.7459, 0.0885], ["Si", 0.5018, 0.9988, 0.0873], ["Si", 0.7553, 0.2471, 0.0886], ["Si", 0.5028, 0.498, 0.0867], ["Si", 0.7533, 0.7474, 0.0865], ["Si", 0.1264, 0.3804, 0.0444], ["Si", 0.3799, 0.1278, 0.0423], ["Si", 0.1341, 0.8742, 0.0455], ["Si", 0.3776, 0.6214, 0.042], ["Si", 0.6376, 0.3761, 0.0446], ["Si", 0.882, 0.1268, 0.0427], ["Si", 0.6282, 0.8725, 0.0427], ["Si", 0.8832, 0.6239, 0.0424], ["Si", 0.9923, 0.2723, 0.9993], ["Si", 0.2746, 0.9786, 0.0004], ["Si", 0.0287, 0.736, 0.0012], ["Si", 0.2282, 0.5215, 0.9985], ["Si", 0.5303, 0.2375, 0.0016], ["Si", 0.735, 0.0198, 0.0011], ["Si", 0.487, 0.7624, 0.9989], ["Si", 0.7812, 0.477, 0.9987], ["O", 0.2265, 0.7178, 0.7227], ["O", 0.3239, 0.8665, 0.468], ["O", 0.2672, 0.7683, 0.8763], ["O", 0.7779, 0.5502, 0.5584], ["O", 0.8825, 0.3693, 0.9825], ["O", 0.5266, 0.7209, 0.9505], ["La", 0.8918, 0.5834, 0.6276], ["O", 0.0105, 0.2016, 0.7985], ["O", 0.8716, 0.9506, 0.744], ["O", 0.6716, 0.3253, 0.8766], ["La", 0.7374, 0.6409, 0.795], ["O", 0.874, 0.1411, 0.8812], ["La", 0.8788, 0.3937, 0.8911], ["O", 0.9307, 0.8762, 0.8733], ["O", 0.8603, 0.4386, 0.8172], ["La", 0.5476, 0.4846, 0.9081], ["La", 0.6665, 0.1225, 0.9028], ["O", 0.6428, 0.1155, 0.456], ["La", 0.4099, 0.8894, 0.9068], ["La", 0.4147, 0.0347, 0.6234], ["La", 0.5698, 0.5415, 0.5393], ["O", 0.1091, 0.3139, 0.545], ["O", 0.6324, 0.0784, 0.8218], ["O", 0.6821, 0.323, 0.4934], ["O", 0.4417, 0.6672, 0.773], ["O", 0.8809, 0.353, 0.4534], ["O", 0.2763, 0.2513, 0.4829], ["O", 0.1722, 0.1204, 0.6059], ["O", 0.4405, 0.1024, 0.8964], ["La", 0.255, 0.6987, 0.5863], ["O", 0.2391, 0.8951, 0.6206], ["O", 0.0934, 0.9915, 0.6787], ["O", 0.3308, 0.0205, 0.5355], ["O", 0.3824, 0.8736, 0.9886], ["O", 0.8144, 0.8541, 0.5738], ["O", 0.5109, 0.3095, 0.7846], ["La", 0.4026, 0.1509, 0.8198], ["La", 0.8454, 0.2423, 0.6635], ["La", 0.3694, 0.4725, 0.7952], ["O", 0.907, 0.7939, 0.6509], ["O", 0.4448, 0.9219, 0.8255], ["O", 0.7847, 0.9786, 0.9537], ["La", 0.0133, 0.8089, 0.7196], ["O", 0.0594, 0.2236, 0.9559], ["Si", 0.128, 0.9921, 0.6287], ["O", 0.7003, 0.1808, 0.7234], ["O", 0.9383, 0.668, 0.7724], ["O", 0.7569, 0.4507, 0.6687], ["La", 0.4919, 0.2298, 0.502], ["La", 0.8861, 0.3631, 0.5412], ["O", 0.242, 0.4702, 0.7263], ["La", 0.1657, 0.3318, 0.634], ["Si", 0.1195, 0.2471, 0.8316], ["La", 0.2718, 0.792, 0.7997], ["O", 0.0017, 0.5179, 0.4883], ["O", 0.121, 0.1094, 0.4497], ["La", 0.6874, 0.9682, 0.7135], ["La", 0.7995, 0.7415, 0.9122], ["O", 0.283, 0.5956, 0.6532], ["O", 0.7055, 0.4609, 0.7516], ["La", 0.2207, 0.4632, 0.5037], ["Si", 0.3974, 0.9039, 0.5123], ["O", 0.9617, 0.3844, 0.6154], ["La", 0.4867, 0.2622, 0.7075], ["Si", 0.2001, 0.5873, 0.6973], ["Si", 0.5961, 0.9308, 0.8266], ["Si", 0.8755, 0.9058, 0.6185], ["La", 0.7209, 0.2835, 0.7953], ["O", 0.0488, 0.2588, 0.688], ["O", 0.2674, 0.4636, 0.9523], ["O", 0.8035, 0.0123, 0.6447], ["O", 0.2266, 0.2867, 0.7963], ["O", 0.6327, 0.8967, 0.8766], ["O", 0.6287, 0.1258, 0.9866], ["O", 0.5051, 0.9002, 0.6709], ["O", 0.4882, 0.3018, 0.9569], ["O", 0.6637, 0.8559, 0.7888], ["O", 0.8484, 0.1633, 0.498], ["La", 0.2875, 0.2487, 0.9237], ["O", 0.0536, 0.5792, 0.6875], ["O", 0.4533, 0.4494, 0.4795], ["O", 0.3477, 0.5304, 0.5565], ["O", 0.2303, 0.0193, 0.9523], ["O", 0.9734, 0.8081, 0.9605], ["O", 0.6143, 0.6124, 0.4581], ["O", 0.1306, 0.6325, 0.9832], ["O", 0.523, 0.4853, 0.6955], ["O", 0.0533, 0.6452, 0.5743], ["O", 0.676, 0.6107, 0.8663], ["O", 0.7674, 0.2386, 0.5895], ["Si", 0.668, 0.5139, 0.7044], ["O", 0.5788, 0.1043, 0.5618], ["La", 0.9319, 0.997, 0.8136], ["La", 0.1724, 0.1291, 0.7326], ["O", 0.1796, 0.687, 0.4868], ["O", 0.7312, 0.5264, 0.9527], ["O", 0.1771, 0.1395, 0.8625], ["O", 0.9551, 0.5902, 0.8977], ["O", 0.9844, 0.9449, 0.4874], ["La", 0.7441, 0.9903, 0.5208], ["La", 0.4574, 0.7024, 0.7003], ["La", 0.0319, 0.4834, 0.7763], ["O", 0.0861, 0.3667, 0.8611], ["O", 0.0081, 0.9603, 0.5979], ["O", 0.4299, 0.7946, 0.5452], ["O", 0.5451, 0.3389, 0.569], ["O", 0.3767, 0.4012, 0.8701], ["O", 0.5225, 0.9593, 0.4883], ["La", 0.9574, 0.7209, 0.5157], ["O", 0.1885, 0.5866, 0.8147], ["O", 0.5757, 0.1924, 0.6398], ["Si", 0.6206, 0.2244, 0.5914], ["O", 0.1203, 0.9367, 0.7766], ["La", 0.1601, 0.5845, 0.8912], ["La", 0.0017, 0.0143, 0.9255], ["La", 0.1278, 0.1114, 0.5304], ["O", 0.3801, 0.1046, 0.7485], ["O", 0.319, 0.1975, 0.6674], ["O", 0.7613, 0.787, 0.4846], ["O", 0.6794, 0.6642, 0.7078]]}, "structure_after_r2scan": {"lattice_angstrom": [[10.88, 0.0, 0.0], [0.0, 10.88, 0.0], [0.0, 0.0, 30.926]], "sites_fractional": [["Si", 0.014, 0.0035, 0.4385], ["Si", 0.2265, 0.2165, 0.4344], ["Si", 0.9678, 0.4716, 0.4381], ["Si", 0.2449, 0.7556, 0.4451], ["Si", 0.5407, 0.0155, 0.4369], ["Si", 0.7711, 0.2453, 0.4544], ["Si", 0.5182, 0.5133, 0.4345], ["Si", 0.7152, 0.7279, 0.4392], ["Si", 0.1232, 0.3732, 0.3956], ["Si", 0.3822, 0.1178, 0.3956], ["Si", 0.1223, 0.8646, 0.3957], ["Si", 0.3687, 0.6273, 0.3982], ["Si", 0.6354, 0.3636, 0.3978], ["Si", 0.8695, 0.1224, 0.3993], ["Si", 0.625, 0.8683, 0.392], ["Si", 0.8659, 0.6211, 0.3969], ["Si", 0.995, 0.2443, 0.3525], ["Si", 0.2494, 0.9939, 0.3523], ["Si", 0.9946, 0.7449, 0.3522], ["Si", 0.2496, 0.4999, 0.3525], ["Si", 0.502, 0.2529, 0.3521], ["Si", 0.7533, 0.0004, 0.3516], ["Si", 0.4923, 0.747, 0.3511], ["Si", 0.7443, 0.4953, 0.3515], ["Si", 0.125, 0.125, 0.3078], ["Si", 0.375, 0.375, 0.3078], ["Si", 0.125, 0.625, 0.3078], ["Si", 0.375, 0.875, 0.3078], ["Si", 0.625, 0.125, 0.3078], ["Si", 0.875, 0.375, 0.3078], ["Si", 0.625, 0.625, 0.3078], ["Si", 0.875, 0.875, 0.3078], ["Si", 0.0, 0.0, 0.2638], ["Si", 0.25, 0.25, 0.2638], ["Si", 0.0, 0.5, 0.2638], ["Si", 0.25, 0.75, 0.2638], ["Si", 0.5, 0.0, 0.2638], ["Si", 0.75, 0.25, 0.2638], ["Si", 0.5, 0.5, 0.2638], ["Si", 0.75, 0.75, 0.2638], ["Si", 0.125, 0.375, 0.2199], ["Si", 0.375, 0.125, 0.2199], ["Si", 0.125, 0.875, 0.2199], ["Si", 0.375, 0.625, 0.2199], ["Si", 0.625, 0.375, 0.2199], ["Si", 0.875, 0.125, 0.2199], ["Si", 0.625, 0.875, 0.2199], ["Si", 0.875, 0.625, 0.2199], ["Si", 0.0, 0.25, 0.1759], ["Si", 0.25, 0.0, 0.1759], ["Si", 0.0, 0.75, 0.1759], ["Si", 0.25, 0.5, 0.1759], ["Si", 0.5, 0.25, 0.1759], ["Si", 0.75, 0.0, 0.1759], ["Si", 0.5, 0.75, 0.1759], ["Si", 0.75, 0.5, 0.1759], ["Si", 0.125, 0.125, 0.1319], ["Si", 0.375, 0.375, 0.1319], ["Si", 0.125, 0.625, 0.1319], ["Si", 0.375, 0.875, 0.1319], ["Si", 0.625, 0.125, 0.1319], ["Si", 0.875, 0.375, 0.1319], ["Si", 0.625, 0.625, 0.1319], ["Si", 0.875, 0.875, 0.1319], ["Si", 0.0004, 0.0011, 0.0875], ["Si", 0.2492, 0.2523, 0.0871], ["Si", 0.9976, 0.5034, 0.089], ["Si", 0.2533, 0.7485, 0.0886], ["Si", 0.4995, 0.0008, 0.0874], ["Si", 0.7532, 0.2493, 0.0885], ["Si", 0.5008, 0.5002, 0.0871], ["Si", 0.751, 0.7497, 0.0866], ["Si", 0.1243, 0.3839, 0.0452], ["Si", 0.3767, 0.1309, 0.0427], ["Si", 0.1308, 0.8771, 0.0458], ["Si", 0.3758, 0.6246, 0.0424], ["Si", 0.6347, 0.3798, 0.0449], ["Si", 0.8799, 0.1292, 0.0426], ["Si", 0.6258, 0.8753, 0.0427], ["Si", 0.88, 0.6277, 0.0424], ["Si", 0.9893, 0.278, 0.0001], ["Si", 0.2706, 0.9825, 0.0009], ["Si", 0.025, 0.7413, 0.0011], ["Si", 0.2243, 0.5269, 0.9994], ["Si", 0.5263, 0.2421, 0.0022], ["Si", 0.7308, 0.0242, 0.0012], ["Si", 0.4826, 0.7674, 0.999], ["Si", 0.7777, 0.481, 0.9988], ["O", 0.2119, 0.7277, 0.7229], ["O", 0.3298, 0.8655, 0.4655], ["O", 0.2635, 0.777, 0.877], ["O", 0.7738, 0.5671, 0.5548], ["O", 0.8794, 0.3738, 0.983], ["O", 0.5203, 0.7261, 0.9504], ["La", 0.8802, 0.6011, 0.6263], ["O", 0.9956, 0.2145, 0.7994], ["O", 0.8625, 0.9711, 0.7425], ["O", 0.6571, 0.3374, 0.8765], ["La", 0.7132, 0.6536, 0.794], ["O", 0.8633, 0.1573, 0.884], ["La", 0.8638, 0.408, 0.8903], ["O", 0.9205, 0.8905, 0.8733], ["O", 0.8401, 0.4546, 0.8166], ["La", 0.5348, 0.4978, 0.9091], ["La", 0.6562, 0.136, 0.9031], ["O", 0.6425, 0.1188, 0.4543], ["La", 0.4046, 0.8986, 0.9066], ["La", 0.4042, 0.0505, 0.6229], ["La", 0.5592, 0.563, 0.5397], ["O", 0.1028, 0.3197, 0.5458], ["O", 0.6228, 0.0944, 0.822], ["O", 0.6857, 0.3258, 0.4916], ["O", 0.4303, 0.6822, 0.7731], ["O", 0.8823, 0.3569, 0.4509], ["O", 0.2748, 0.2574, 0.4827], ["O", 0.1718, 0.1247, 0.6055], ["O", 0.4276, 0.1139, 0.896], ["La", 0.2466, 0.7078, 0.5857], ["O", 0.2342, 0.9001, 0.6212], ["O", 0.0902, 0.0009, 0.6789], ["O", 0.3198, 0.0112, 0.5355], ["O", 0.3787, 0.8784, 0.9888], ["O", 0.8073, 0.8671, 0.5735], ["O", 0.4975, 0.3267, 0.7843], ["La", 0.3913, 0.1642, 0.819], ["La", 0.8284, 0.2609, 0.6619], ["La", 0.3518, 0.4869, 0.7947], ["O", 0.8893, 0.8114, 0.6523], ["O", 0.4359, 0.936, 0.8246], ["O", 0.7774, 0.9835, 0.9535], ["La", 0.0005, 0.8239, 0.7201], ["O", 0.0589, 0.2301, 0.9572], ["Si", 0.1234, 0.9983, 0.6288], ["O", 0.6849, 0.1939, 0.7223], ["O", 0.9147, 0.6889, 0.7737], ["O", 0.7354, 0.4719, 0.6635], ["La", 0.4948, 0.2423, 0.4995], ["La", 0.8762, 0.3737, 0.5393], ["O", 0.2184, 0.4808, 0.7274], ["La", 0.1515, 0.3433, 0.6328], ["Si", 0.1058, 0.2615, 0.8318], ["La", 0.2592, 0.807, 0.8007], ["O", 0.0007, 0.5231, 0.4868], ["O", 0.1213, 0.1132, 0.4488], ["La", 0.6791, 0.9802, 0.7108], ["La", 0.7936, 0.7516, 0.912], ["O", 0.2597, 0.6, 0.6527], ["O", 0.6964, 0.4744, 0.7471], ["La", 0.2171, 0.4676, 0.5048], ["Si", 0.3962, 0.9034, 0.5113], ["O", 0.9482, 0.4022, 0.6139], ["La", 0.4738, 0.2795, 0.7068], ["Si", 0.1799, 0.5975, 0.6975], ["Si", 0.5873, 0.9464, 0.8265], ["Si", 0.8663, 0.9212, 0.6181], ["La", 0.7068, 0.2979, 0.7937], ["O", 0.0303, 0.269, 0.6862], ["O", 0.265, 0.4691, 0.9534], ["O", 0.7945, 0.0312, 0.6426], ["O", 0.2139, 0.298, 0.7966], ["O", 0.6229, 0.9114, 0.8765], ["O", 0.6256, 0.1313, 0.9875], ["O", 0.492, 0.9172, 0.6707], ["O", 0.4836, 0.3056, 0.9573], ["O", 0.6584, 0.8729, 0.789], ["O", 0.8515, 0.1677, 0.4964], ["La", 0.2783, 0.2531, 0.9253], ["O", 0.0319, 0.5959, 0.6895], ["O", 0.4519, 0.4611, 0.4792], ["O", 0.3402, 0.5369, 0.5574], ["O", 0.2254, 0.025, 0.9531], ["O", 0.9694, 0.8157, 0.961], ["O", 0.6142, 0.6209, 0.4565], ["O", 0.1272, 0.6375, 0.9836], ["O", 0.5052, 0.5028, 0.6941], ["O", 0.0453, 0.6611, 0.5742], ["O", 0.6639, 0.624, 0.8669], ["O", 0.7594, 0.2469, 0.5872], ["Si", 0.6514, 0.5322, 0.7013], ["O", 0.5672, 0.1166, 0.5608], ["La", 0.917, 0.009, 0.813], ["La", 0.156, 0.1461, 0.7325], ["O", 0.1784, 0.6915, 0.4866], ["O", 0.7257, 0.5307, 0.9531], ["O", 0.1645, 0.1565, 0.8637], ["O", 0.9486, 0.6009, 0.8984], ["O", 0.9894, 0.9481, 0.4876], ["La", 0.7403, 0.0038, 0.5209], ["La", 0.4378, 0.719, 0.7003], ["La", 0.0132, 0.5065, 0.7779], ["O", 0.0707, 0.384, 0.8596], ["O", 0.0021, 0.9701, 0.5983], ["O", 0.4326, 0.7901, 0.5423], ["O", 0.5429, 0.3531, 0.5658], ["O", 0.3605, 0.4296, 0.8699], ["O", 0.5195, 0.9678, 0.4886], ["La", 0.9498, 0.727, 0.5147], ["O", 0.1738, 0.6054, 0.8148], ["O", 0.5656, 0.2111, 0.6383], ["Si", 0.6118, 0.2373, 0.5896], ["O", 0.1072, 0.9504, 0.7774], ["La", 0.1557, 0.5916, 0.8916], ["La", 0.9922, 0.0256, 0.9256], ["La", 0.122, 0.1159, 0.5305], ["O", 0.3634, 0.1219, 0.7481], ["O", 0.3071, 0.2196, 0.6665], ["O", 0.7588, 0.8003, 0.4825], ["O", 0.6597, 0.6825, 0.7055]]}, "definitions": "The barrier for holes is the channel's valence edge less the insulator's, and that for electrons is the insulator's conduction edge less the channel's. By our own rule, the glass's valence edge passes over one filled level for every 20 anions, which in oxides usually puts it 0.2 to 0.7 eV under the highest, and with nitrogen can put it further. Its conduction edge passes over up to as many empty levels that are spread over fewer than ten atoms.", "run_times": ["r²SCAN and HSE06 on the channel's crystal in our DFT code (8 atoms): 26 s on 16 vCPUs (Intel Xeon).", "melt, quench and vibrations of the glass with PET-MAD, 6 runs (91 atoms): 763 to 1,144 s each on 4 vCPUs (Intel Xeon).", "r²SCAN relaxation of the glass in our DFT code, 6 runs (91 atoms): 180 to 575 s each on 16 vCPUs (AMD EPYC, Intel Xeon).", "levels of the glass in our DFT code, once with HSE06 and twice with dielectric-dependent PBE0, 6 runs (91 atoms): 192 to 446 s each on 16 vCPUs (AMD EPYC, Intel Xeon).", "melt and quench of the insulator on the channel with PET-MAD, 10 runs (208 atoms): 545 to 1,108 s each on 16 vCPUs (AMD EPYC, Intel Xeon).", "r²SCAN relaxation of the stack in our DFT code, 10 runs (208 atoms): 118 to 236 s each on 16 vCPUs (AMD EPYC, Intel Xeon)."]}